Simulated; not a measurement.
{"formula": "LiTa3O8", "space_group": "Pmma", "property": "orbital make-up of the electronic states", "method": {"name": "r²SCAN, with Löwdin's projections of the states", "program": "our DFT code", "known_error": "In our tests on 61 crystals, our DFT code and VASP agreed within 0.05 eV on a centre and 1 point on a share nine times in ten, but another choice of orbitals often changes a share by 10 to 60% of itself, and typically moves a centre by 0.1 eV, or by 0.3 for an early metal's d and 0.7 for a metal's p."}, "notes": ["Our DFT code projects the states on free atoms' orbitals, made orthogonal by Löwdin's method, and our own script averages over energy, so counts and shares are approximate.", "A shell's centre is the mean energy of the middle 80% of its filled states, over all its element's atoms, and its marks are the means around their 10% and 90% points. Its count includes its share of the bonds, so a formally empty shell has one too.", "What a shell has below the lowest energy that is counted, as in the 2s bands of N, O and F, is left out, so its count can be short.", "Energies are from the valence-band top, and states are counted down to −12 eV. A shell may have gaps between its marks, so its centre is a mean and needn't be a level. Weight in a distant band can pull a mark far out, and the centre too.", "The shares of the highest filled and the lowest empty state are means over any states that are degenerate with them. Those within 0.3 eV can differ, since a flatter band nearby can outweigh that state.", "The rest of the states lies in shells that aren't named, such as most elements' outer s, or in no orbital, as between the atoms. Most metals' empty p shells aren't projected on, so their neighbours' counts and shares take in part of that weight.", "These states are calculated without spin–orbit coupling, which would split Ta 5d.", "The remaining notes are on the crystal's structure and ground state.", "The gap in r²SCAN is typically 20 to 30% too narrow, by our tests."], "caution": "The crystal's structure or ground state is in some doubt; see the notes after the results.", "structure": {"cell": {"a": 16.938, "b": 3.885, "c": 8.965}, "sites": [["Li", "4i", 0.1359, 0, 0.154], ["Ta", "2f", 0.25, 0.5, 0.0427], ["Ta", "2f", 0.25, 0.5, 0.6792], ["Ta", "4j", 0.0588, 0.5, 0.813], ["Ta", "4j", 0.1308, 0.5, 0.3972], ["O", "2b", 0, 0.5, 0], ["O", "2e", 0.25, 0, 0.0612], ["O", "2e", 0.25, 0, 0.6817], ["O", "2f", 0.25, 0.5, 0.4486], ["O", "4i", 0.0649, 0, 0.8272], ["O", "4i", 0.1343, 0, 0.3731], ["O", "4j", 0.0227, 0.5, 0.3328], ["O", "4j", 0.1304, 0.5, 0.6128], ["O", "4j", 0.1605, 0.5, 0.1758], ["O", "4j", 0.1768, 0.5, 0.8676]], "relaxed_in": "r²SCAN", "starting_structure": "a calculated one from the Materials Project"}, "values": {"filled_shells": {"Ta 5d": {"electrons_per_atom": 2.3, "centre_eV": -4.09, "lower_mark_eV": -5.8, "upper_mark_eV": -2.0}, "O 2p": {"electrons_per_atom": 4.9, "centre_eV": -2.73, "lower_mark_eV": -5.3, "upper_mark_eV": -0.8}}, "shares_within_0.3_eV_of_the_valence_band_top_percent": {"O 2p": 99, "Ta 5d": 1, "the rest": 1}, "shares_within_0.3_eV_of_the_conduction_band_bottom_percent": {"Ta 5d": 94, "O 2p": 5, "the rest": 1}, "shares_of_the_highest_filled_state_percent": {"O 2p": 98, "Ta 5d": 1, "the rest": 1}, "shares_of_the_lowest_empty_state_percent": {"Ta 5d": 95, "O 2p": 4, "the rest": 1}}, "ground_state": {"method": "r²SCAN", "program": "our DFT code", "energy_above_hull_meV_per_atom": 33, "magnetic_order": "none"}, "notes_on_the_results": {"notes": ["The remaining notes are on the crystal's structure and ground state.", "The crystal's relaxation moved far from the starting structure.", "The crystal lies 33 meV per atom above another structure of this formula, one from the Materials Project in space group C2/c."]}, "run_times": {"this_property": ["Our DFT code, r²SCAN single point with density of states (48 atoms, 63 k-points, 392-point k-mesh for the density of states): 3.0 min on 16 vCPUs (Intel Xeon)."]}}